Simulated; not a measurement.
{"series": "XPS shifts: added H atoms in amorphous Ga–Zn oxides", "what_changes": "Zn's share of the cations, and the rate of cooling where the members' names differ in it", "about": "These values are gathered from the members' own records, and the series may have further members that aren't given here. A pair of members is compared in the methods that have both. The methods disagree on it if two put it in opposite orders, each by more than any stated margin, and it's otherwise too close to tell if one is within that margin. Signs are counted likewise. A percentage is null where the mean size is within the margin. Agreement between methods doesn't show that they're right.", "quantities": [{"quantity": "the mean over a film of the Ga 2p shift of a metal with a share of the trapped electrons at charge −1 (with two electrons trapped on metals), with the hole, in eV", "methods_and_checks": ["Plane-wave PAW DFT in VASP 6.6.1, with the potentials In_d, Ga_d_GW, Zn, O and H, at 450 eV, in a periodic amorphous cell of about 72 metal atoms, made self-consistent at the one k-point (¼, ¼, ¼). Each run begins with a rough one in PBEsol, which in a charged cell gives a BRMIX warning, as it starts from neutral atoms. Every run is a single point at a structure that r²SCAN relaxed in our DFT code, in a cell that a learned potential had quenched. A defect's structure is a minimum from a search about one site. It needn't be the lowest there, nor its charge the stable one. The cell has one defect for about 100 O, and a uniform background cancels any charge. Its O are matched to the perfect film's by the least movement, which also names any vacant site, and a distance from the defect is from the nearest of that site and its H. r²SCAN and LAK are meta-GGAs, and HSE06 is a screened hybrid. A shift is a core electron's binding energy, as XPS sees it, less its element's mean in the perfect cell. An initial-state shift has no hole, and is that of the depth of r²SCAN's 1s level, for the metals too. A shift with the hole comes from the cost in total energy of taking an electron from one atom's O 1s, In 3d, Ga 2p or Zn 2p shell and out of the cell, while the valence electrons relax, without spin, and the atoms and the other core electrons are held. That cost less the 1s level's depth is set against its mean over eight O, or two atoms of that metal, drawn at random from the perfect cell, and the difference is added to the initial-state shift. A defect's cell is aligned with the perfect one on the levels of the half of the atoms that lie furthest from the defect. The atoms described are any hydroxyl's O, the nearest metal to any H on metal and, where electrons are trapped, the nearby metal or pair of metals whose spheres gain most s electrons in r²SCAN. Beside an H, those must also match the metals that hold the electrons in our DFT code. If that leaves no O or no metal, the most changed one is added, which is that within 4 Å whose 1s level the defect moves most, up or down. In, Ga and Zn count as bonded to O within 2.65, 2.35 and 2.5 Å, and to H within 2.45, 2.2 and 2.25, and H to O within 1.3. An initial-state shift can have the wrong sign beside a defect: in our first 450 or so defects, r²SCAN's hole added 0.4 to 1.0 eV at a hydroxyl, and took 0.3 to 1.0 eV from a metal with trapped electrons, 0.2 ± 0.1 from a hydride's metal and 0.1 ± 0.2 from an O beside a vacancy. Beside a charged defect that was alone, with no free carriers, the shifts would be roughly 0.2 eV higher for each positive charge and lower for each negative one, which can be 100% of them, and that isn't added. The few drawn atoms leave the zero of the shifts with a hole unsure by about 0.04 eV, or 8% of a shift of 0.5 eV. In five defects' cells, a cutoff of 600 eV or four k-points moved r²SCAN's shifts by at most 0.01 eV, or 2% of their mean size. Between gases, such shifts were within about 5% of those of PySCF with all electrons, though each metal had only two or three gases. No larger cell was tried, and no second code has repeated a film. Against hydroxyls' measured O 1s shifts in eight crystalline hydroxides and oxyhydroxides, r²SCAN's were 14% (0.16 eV) off on average, mostly too small, which passes our bar of 25%. LAK's and HSE06's were 12% off. In amorphous InGaZnO₄, ZnGa₂O₄ and ZnAl₂O₄, seven separations of O 1s from a metal's line, less the same in that metal's own oxide, were 92% (0.23 eV) off in r²SCAN, which misses that bar, though the sources themselves scatter by 0.1 to 0.3 eV. The shifts of metal–metal bonds in GaSe and InSe had the right sign and were 33% too small, but are too few for a test. No shift at a vacancy or a hydride was checked. Sites with no such form, which can be most of them, give no value. Two sites that lead to one form count once, and a quantity is over those that have it in all its methods. The methods share their atoms, so they can agree on a difference that is only the sample's scatter."], "members": [{"member": "In:Ga:Zn = 0:1:0, cooled at 10 K/ps", "note": "Over 60 values, with a standard error of about 0.04. In 60, the form is of a sort that in HSE06 is almost never as stable as charge +1, except in Ga-rich films with no In. In 39, the form leaves a lasting rearrangement of the film. In 11, the form lies over another that a wider search found at its site. In 1, the form is shallow in r²SCAN, and may ionise in a larger cell.", "r²SCAN": -0.58, "LAK": -0.61, "HSE06": -0.63}, {"member": "In:Ga:Zn = 0:5:1, cooled at 10 K/ps", "note": "Over 57 values, with a standard error of about 0.04. In 31, the form leaves a lasting rearrangement of the film. In 57, the form is of a sort that in HSE06 is almost never as stable as charge +1, except in Ga-rich films with no In. In 9, the form lies over another that a wider search found at its site. In 1, the form is shallow in r²SCAN, and may ionise in a larger cell. In 2, the form relaxes to another structure in HSE06.", "r²SCAN": -0.51, "LAK": -0.54, "HSE06": -0.55}, {"member": "In:Ga:Zn = 0:2:1, cooled at 10 K/ps", "note": "Over 39 values, with a standard error of about 0.04. In 25, the form leaves a lasting rearrangement of the film. In 8, the form lies over another that a wider search found at its site. In 39, the form is of a sort that in HSE06 is almost never as stable as charge +1, except in Ga-rich films with no In. In 1, the form relaxes to another structure in HSE06.", "r²SCAN": -0.51, "LAK": -0.51, "HSE06": -0.55}, {"member": "In:Ga:Zn = 0:1:1, cooled at 10 K/ps", "note": "Over 38 values, with a standard error of about 0.04. In 23, the form leaves a lasting rearrangement of the film. In 38, the form is of a sort that in HSE06 is almost never as stable as charge +1, except in Ga-rich films with no In. In 1, the form is shallow in r²SCAN, and may ionise in a larger cell. In 5, the form lies over another that a wider search found at its site.", "r²SCAN": -0.52, "LAK": -0.53, "HSE06": -0.58}, {"member": "In:Ga:Zn = 0:1:2, cooled at 30 K/ps", "note": "Over 18 values, with a standard error of about 0.08. In 18, the form is of a sort that in HSE06 is almost never as stable as charge +1, except in Ga-rich films with no In. In 11, the form leaves a lasting rearrangement of the film. In 3, the form is shallow in r²SCAN, and may ionise in a larger cell. In 4, the form lies over another that a wider search found at its site. In 2, the form relaxes to another structure in HSE06.", "r²SCAN": -0.68, "LAK": -0.7, "HSE06": -0.75}, {"member": "In:Ga:Zn = 0:1:5, cooled at 30 K/ps", "note": "Over 11 values, with a standard error of about 0.08. In 8, the form leaves a lasting rearrangement of the film. In 2, the form lies over another that a wider search found at its site. In 11, the form is of a sort that in HSE06 is almost never as stable as charge +1, except in Ga-rich films with no In. In 1, the form is shallow in r²SCAN, and may ionise in a larger cell.", "r²SCAN": -0.52, "LAK": -0.55, "HSE06": -0.58}], "agreement": {"margin": 0.12, "all methods": {"on_each_member's_sign": {"agree": 6, "disagree": 0}, "on_each_pair's_order": {"agree": 4, "disagree": 0, "too_close_to_tell": 11}}, "LAK against r²SCAN": {"on_each_member's_sign": {"agree": 6, "disagree": 0}, "on_each_pair's_order": {"agree": 4, "disagree": 0, "too_close_to_tell": 11}, "mean_difference": -0.02, "mean_absolute_difference_as_percent_of_the_mean_size": 3.6, "mean_absolute_difference_in_changes_between_members_as_percent_of_their_mean_size": null}, "HSE06 against r²SCAN": {"on_each_member's_sign": {"agree": 6, "disagree": 0}, "on_each_pair's_order": {"agree": 4, "disagree": 0, "too_close_to_tell": 11}, "mean_difference": -0.0533, "mean_absolute_difference_as_percent_of_the_mean_size": 9.6, "mean_absolute_difference_in_changes_between_members_as_percent_of_their_mean_size": null}}}, {"quantity": "the mean over a film of the Ga 2p shift of the most changed metal within 4 Å at charge +1, with the hole, in eV", "methods_and_checks": ["Plane-wave PAW DFT in VASP 6.6.1, with the potentials In_d, Ga_d_GW, Zn, O and H, at 450 eV, in a periodic amorphous cell of about 72 metal atoms, made self-consistent at the one k-point (¼, ¼, ¼). Each run begins with a rough one in PBEsol, which in a charged cell gives a BRMIX warning, as it starts from neutral atoms. Every run is a single point at a structure that r²SCAN relaxed in our DFT code, in a cell that a learned potential had quenched. A defect's structure is a minimum from a search about one site. It needn't be the lowest there, nor its charge the stable one. The cell has one defect for about 100 O, and a uniform background cancels any charge. Its O are matched to the perfect film's by the least movement, which also names any vacant site, and a distance from the defect is from the nearest of that site and its H. r²SCAN and LAK are meta-GGAs, and HSE06 is a screened hybrid. A shift is a core electron's binding energy, as XPS sees it, less its element's mean in the perfect cell. An initial-state shift has no hole, and is that of the depth of r²SCAN's 1s level, for the metals too. A shift with the hole comes from the cost in total energy of taking an electron from one atom's O 1s, In 3d, Ga 2p or Zn 2p shell and out of the cell, while the valence electrons relax, without spin, and the atoms and the other core electrons are held. That cost less the 1s level's depth is set against its mean over eight O, or two atoms of that metal, drawn at random from the perfect cell, and the difference is added to the initial-state shift. A defect's cell is aligned with the perfect one on the levels of the half of the atoms that lie furthest from the defect. The atoms described are any hydroxyl's O, the nearest metal to any H on metal and, where electrons are trapped, the nearby metal or pair of metals whose spheres gain most s electrons in r²SCAN. Beside an H, those must also match the metals that hold the electrons in our DFT code. If that leaves no O or no metal, the most changed one is added, which is that within 4 Å whose 1s level the defect moves most, up or down. In, Ga and Zn count as bonded to O within 2.65, 2.35 and 2.5 Å, and to H within 2.45, 2.2 and 2.25, and H to O within 1.3. An initial-state shift can have the wrong sign beside a defect: in our first 450 or so defects, r²SCAN's hole added 0.4 to 1.0 eV at a hydroxyl, and took 0.3 to 1.0 eV from a metal with trapped electrons, 0.2 ± 0.1 from a hydride's metal and 0.1 ± 0.2 from an O beside a vacancy. Beside a charged defect that was alone, with no free carriers, the shifts would be roughly 0.2 eV higher for each positive charge and lower for each negative one, which can be 100% of them, and that isn't added. The few drawn atoms leave the zero of the shifts with a hole unsure by about 0.04 eV, or 8% of a shift of 0.5 eV. In five defects' cells, a cutoff of 600 eV or four k-points moved r²SCAN's shifts by at most 0.01 eV, or 2% of their mean size. Between gases, such shifts were within about 5% of those of PySCF with all electrons, though each metal had only two or three gases. No larger cell was tried, and no second code has repeated a film. Against hydroxyls' measured O 1s shifts in eight crystalline hydroxides and oxyhydroxides, r²SCAN's were 14% (0.16 eV) off on average, mostly too small, which passes our bar of 25%. LAK's and HSE06's were 12% off. In amorphous InGaZnO₄, ZnGa₂O₄ and ZnAl₂O₄, seven separations of O 1s from a metal's line, less the same in that metal's own oxide, were 92% (0.23 eV) off in r²SCAN, which misses that bar, though the sources themselves scatter by 0.1 to 0.3 eV. The shifts of metal–metal bonds in GaSe and InSe had the right sign and were 33% too small, but are too few for a test. No shift at a vacancy or a hydride was checked. Sites with no such form, which can be most of them, give no value. Two sites that lead to one form count once, and a quantity is over those that have it in all its methods. The methods share their atoms, so they can agree on a difference that is only the sample's scatter."], "members": [{"member": "In:Ga:Zn = 0:1:0, cooled at 10 K/ps", "note": "Over 31 values, with a standard error of about 0.06. In 8, the form leaves a lasting rearrangement of the film. In 2, the form lies over another that a wider search found at its site.", "r²SCAN": 0.27, "LAK": 0.28, "HSE06": 0.28}, {"member": "In:Ga:Zn = 0:5:1, cooled at 10 K/ps", "note": "Over 22 values, with a standard error of about 0.06. In 4, the form leaves a lasting rearrangement of the film. In 4, the form lies over another that a wider search found at its site.", "r²SCAN": 0.31, "LAK": 0.32, "HSE06": 0.33}, {"member": "In:Ga:Zn = 0:2:1, cooled at 10 K/ps", "note": "Over 19 values, with a standard error of about 0.08. In 7, the form leaves a lasting rearrangement of the film. In 1, the form lies over another that a wider search found at its site.", "r²SCAN": 0.19, "LAK": 0.21, "HSE06": 0.2}, {"member": "In:Ga:Zn = 0:1:1, cooled at 10 K/ps", "note": "Over 18 values, with a standard error of about 0.07. In 7, the form leaves a lasting rearrangement of the film.", "r²SCAN": 0.31, "LAK": 0.33, "HSE06": 0.33}, {"member": "In:Ga:Zn = 0:1:2, cooled at 30 K/ps", "note": "Over 10 values, with a standard error of about 0.08. In 6, the form leaves a lasting rearrangement of the film. In 1, the form lies over another that a wider search found at its site.", "r²SCAN": 0.19, "LAK": 0.2, "HSE06": 0.21}, {"member": "In:Ga:Zn = 0:1:5, cooled at 30 K/ps", "note": "Over 6 values, with a standard error of about 0.14. In 2, the form leaves a lasting rearrangement of the film. In 1, the form lies over another that a wider search found at its site.", "r²SCAN": 0.32, "LAK": 0.35, "HSE06": 0.33}], "agreement": {"margin": 0.2, "all methods": {"on_each_member's_sign": {"agree": 4, "disagree": 0, "too_close_to_tell": 2}, "on_each_pair's_order": {"agree": 0, "disagree": 0, "too_close_to_tell": 15}}, "LAK against r²SCAN": {"on_each_member's_sign": {"agree": 4, "disagree": 0, "too_close_to_tell": 2}, "on_each_pair's_order": {"agree": 0, "disagree": 0, "too_close_to_tell": 15}, "mean_difference": 0.0167, "mean_absolute_difference_as_percent_of_the_mean_size": 6.3, "mean_absolute_difference_in_changes_between_members_as_percent_of_their_mean_size": null}, "HSE06 against r²SCAN": {"on_each_member's_sign": {"agree": 4, "disagree": 0, "too_close_to_tell": 2}, "on_each_pair's_order": {"agree": 0, "disagree": 0, "too_close_to_tell": 15}, "mean_difference": 0.015, "mean_absolute_difference_as_percent_of_the_mean_size": 5.7, "mean_absolute_difference_in_changes_between_members_as_percent_of_their_mean_size": null}}}, {"quantity": "the mean over a film of the Ga 2p shift of the nearest metal to an H on metal at charge −1, with the hole, in eV", "methods_and_checks": ["Plane-wave PAW DFT in VASP 6.6.1, with the potentials In_d, Ga_d_GW, Zn, O and H, at 450 eV, in a periodic amorphous cell of about 72 metal atoms, made self-consistent at the one k-point (¼, ¼, ¼). Each run begins with a rough one in PBEsol, which in a charged cell gives a BRMIX warning, as it starts from neutral atoms. Every run is a single point at a structure that r²SCAN relaxed in our DFT code, in a cell that a learned potential had quenched. A defect's structure is a minimum from a search about one site. It needn't be the lowest there, nor its charge the stable one. The cell has one defect for about 100 O, and a uniform background cancels any charge. Its O are matched to the perfect film's by the least movement, which also names any vacant site, and a distance from the defect is from the nearest of that site and its H. r²SCAN and LAK are meta-GGAs, and HSE06 is a screened hybrid. A shift is a core electron's binding energy, as XPS sees it, less its element's mean in the perfect cell. An initial-state shift has no hole, and is that of the depth of r²SCAN's 1s level, for the metals too. A shift with the hole comes from the cost in total energy of taking an electron from one atom's O 1s, In 3d, Ga 2p or Zn 2p shell and out of the cell, while the valence electrons relax, without spin, and the atoms and the other core electrons are held. That cost less the 1s level's depth is set against its mean over eight O, or two atoms of that metal, drawn at random from the perfect cell, and the difference is added to the initial-state shift. A defect's cell is aligned with the perfect one on the levels of the half of the atoms that lie furthest from the defect. The atoms described are any hydroxyl's O, the nearest metal to any H on metal and, where electrons are trapped, the nearby metal or pair of metals whose spheres gain most s electrons in r²SCAN. Beside an H, those must also match the metals that hold the electrons in our DFT code. If that leaves no O or no metal, the most changed one is added, which is that within 4 Å whose 1s level the defect moves most, up or down. In, Ga and Zn count as bonded to O within 2.65, 2.35 and 2.5 Å, and to H within 2.45, 2.2 and 2.25, and H to O within 1.3. An initial-state shift can have the wrong sign beside a defect: in our first 450 or so defects, r²SCAN's hole added 0.4 to 1.0 eV at a hydroxyl, and took 0.3 to 1.0 eV from a metal with trapped electrons, 0.2 ± 0.1 from a hydride's metal and 0.1 ± 0.2 from an O beside a vacancy. Beside a charged defect that was alone, with no free carriers, the shifts would be roughly 0.2 eV higher for each positive charge and lower for each negative one, which can be 100% of them, and that isn't added. The few drawn atoms leave the zero of the shifts with a hole unsure by about 0.04 eV, or 8% of a shift of 0.5 eV. In five defects' cells, a cutoff of 600 eV or four k-points moved r²SCAN's shifts by at most 0.01 eV, or 2% of their mean size. Between gases, such shifts were within about 5% of those of PySCF with all electrons, though each metal had only two or three gases. No larger cell was tried, and no second code has repeated a film. Against hydroxyls' measured O 1s shifts in eight crystalline hydroxides and oxyhydroxides, r²SCAN's were 14% (0.16 eV) off on average, mostly too small, which passes our bar of 25%. LAK's and HSE06's were 12% off. In amorphous InGaZnO₄, ZnGa₂O₄ and ZnAl₂O₄, seven separations of O 1s from a metal's line, less the same in that metal's own oxide, were 92% (0.23 eV) off in r²SCAN, which misses that bar, though the sources themselves scatter by 0.1 to 0.3 eV. The shifts of metal–metal bonds in GaSe and InSe had the right sign and were 33% too small, but are too few for a test. No shift at a vacancy or a hydride was checked. Sites with no such form, which can be most of them, give no value. Two sites that lead to one form count once, and a quantity is over those that have it in all its methods. The methods share their atoms, so they can agree on a difference that is only the sample's scatter."], "members": [{"member": "In:Ga:Zn = 0:1:0, cooled at 10 K/ps", "note": "Over 33 values, with a standard error of about 0.04. In 33, the form is of a sort that usually isn't the lowest at this charge. In 1, the form relaxes to another structure in HSE06. In 9, the form leaves a lasting rearrangement of the film. In 1, the form lies over another that a wider search found at its site.", "HSE06": -0.41}, {"member": "In:Ga:Zn = 0:5:1, cooled at 10 K/ps", "note": "Over 26 values, with a standard error of about 0.06. In 26, the form is of a sort that usually isn't the lowest at this charge. In 10, the form leaves a lasting rearrangement of the film.", "r²SCAN": -0.22, "LAK": -0.22, "HSE06": -0.24}, {"member": "In:Ga:Zn = 0:2:1, cooled at 10 K/ps", "note": "Over 24 values, with a standard error of about 0.07. In 10, the form leaves a lasting rearrangement of the film. In 24, the form is of a sort that usually isn't the lowest at this charge.", "r²SCAN": -0.27, "HSE06": -0.3}, {"member": "In:Ga:Zn = 0:1:1, cooled at 10 K/ps", "note": "Over 9 values, with a standard error of about 0.07. In 9, the form is of a sort that usually isn't the lowest at this charge. In 3, the form leaves a lasting rearrangement of the film. In 2, the form lies over another that a wider search found at its site."}, {"member": "In:Ga:Zn = 0:1:2, cooled at 30 K/ps", "note": "Over 7 values, with a standard error of about 0.08. In 7, the form is of a sort that usually isn't the lowest at this charge. In 3, the form leaves a lasting rearrangement of the film.", "r²SCAN": -0.13, "LAK": -0.12, "HSE06": -0.15}]}, {"quantity": "the mean over a film of the O 1s shift of a hydroxyl's O at charge +1, with the hole, in eV", "methods_and_checks": ["Plane-wave PAW DFT in VASP 6.6.1, with the potentials In_d, Ga_d_GW, Zn, O and H, at 450 eV, in a periodic amorphous cell of about 72 metal atoms, made self-consistent at the one k-point (¼, ¼, ¼). Each run begins with a rough one in PBEsol, which in a charged cell gives a BRMIX warning, as it starts from neutral atoms. Every run is a single point at a structure that r²SCAN relaxed in our DFT code, in a cell that a learned potential had quenched. A defect's structure is a minimum from a search about one site. It needn't be the lowest there, nor its charge the stable one. The cell has one defect for about 100 O, and a uniform background cancels any charge. Its O are matched to the perfect film's by the least movement, which also names any vacant site, and a distance from the defect is from the nearest of that site and its H. r²SCAN and LAK are meta-GGAs, and HSE06 is a screened hybrid. A shift is a core electron's binding energy, as XPS sees it, less its element's mean in the perfect cell. An initial-state shift has no hole, and is that of the depth of r²SCAN's 1s level, for the metals too. A shift with the hole comes from the cost in total energy of taking an electron from one atom's O 1s, In 3d, Ga 2p or Zn 2p shell and out of the cell, while the valence electrons relax, without spin, and the atoms and the other core electrons are held. That cost less the 1s level's depth is set against its mean over eight O, or two atoms of that metal, drawn at random from the perfect cell, and the difference is added to the initial-state shift. A defect's cell is aligned with the perfect one on the levels of the half of the atoms that lie furthest from the defect. The atoms described are any hydroxyl's O, the nearest metal to any H on metal and, where electrons are trapped, the nearby metal or pair of metals whose spheres gain most s electrons in r²SCAN. Beside an H, those must also match the metals that hold the electrons in our DFT code. If that leaves no O or no metal, the most changed one is added, which is that within 4 Å whose 1s level the defect moves most, up or down. In, Ga and Zn count as bonded to O within 2.65, 2.35 and 2.5 Å, and to H within 2.45, 2.2 and 2.25, and H to O within 1.3. An initial-state shift can have the wrong sign beside a defect: in our first 450 or so defects, r²SCAN's hole added 0.4 to 1.0 eV at a hydroxyl, and took 0.3 to 1.0 eV from a metal with trapped electrons, 0.2 ± 0.1 from a hydride's metal and 0.1 ± 0.2 from an O beside a vacancy. Beside a charged defect that was alone, with no free carriers, the shifts would be roughly 0.2 eV higher for each positive charge and lower for each negative one, which can be 100% of them, and that isn't added. The few drawn atoms leave the zero of the shifts with a hole unsure by about 0.04 eV, or 8% of a shift of 0.5 eV. In five defects' cells, a cutoff of 600 eV or four k-points moved r²SCAN's shifts by at most 0.01 eV, or 2% of their mean size. Between gases, such shifts were within about 5% of those of PySCF with all electrons, though each metal had only two or three gases. No larger cell was tried, and no second code has repeated a film. Against hydroxyls' measured O 1s shifts in eight crystalline hydroxides and oxyhydroxides, r²SCAN's were 14% (0.16 eV) off on average, mostly too small, which passes our bar of 25%. LAK's and HSE06's were 12% off. In amorphous InGaZnO₄, ZnGa₂O₄ and ZnAl₂O₄, seven separations of O 1s from a metal's line, less the same in that metal's own oxide, were 92% (0.23 eV) off in r²SCAN, which misses that bar, though the sources themselves scatter by 0.1 to 0.3 eV. The shifts of metal–metal bonds in GaSe and InSe had the right sign and were 33% too small, but are too few for a test. No shift at a vacancy or a hydride was checked. Sites with no such form, which can be most of them, give no value. Two sites that lead to one form count once, and a quantity is over those that have it in all its methods. The methods share their atoms, so they can agree on a difference that is only the sample's scatter."], "members": [{"member": "In:Ga:Zn = 0:1:0, cooled at 10 K/ps", "note": "Over 31 values, with a standard error of about 0.06. In 8, the form leaves a lasting rearrangement of the film. In 2, the form lies over another that a wider search found at its site.", "r²SCAN": 1.39, "LAK": 1.51, "HSE06": 1.4}, {"member": "In:Ga:Zn = 0:5:1, cooled at 10 K/ps", "note": "Over 33 values, with a standard error of about 0.07. In 8, the form leaves a lasting rearrangement of the film. In 4, the form lies over another that a wider search found at its site.", "r²SCAN": 1.42, "LAK": 1.53, "HSE06": 1.44}, {"member": "In:Ga:Zn = 0:2:1, cooled at 10 K/ps", "note": "Over 32 values, with a standard error of about 0.08. In 13, the form leaves a lasting rearrangement of the film. In 1, the form lies over another that a wider search found at its site.", "r²SCAN": 1.27, "LAK": 1.39, "HSE06": 1.29}, {"member": "In:Ga:Zn = 0:1:1, cooled at 10 K/ps", "note": "Over 32 values, with a standard error of about 0.06. In 12, the form leaves a lasting rearrangement of the film. In 2, the form lies over another that a wider search found at its site.", "r²SCAN": 1.47, "LAK": 1.59, "HSE06": 1.5}, {"member": "In:Ga:Zn = 0:1:2, cooled at 30 K/ps", "note": "Over 27 values, with a standard error of about 0.09. In 14, the form leaves a lasting rearrangement of the film. In 1, the form lies over another that a wider search found at its site.", "r²SCAN": 1.33, "LAK": 1.46, "HSE06": 1.35}, {"member": "In:Ga:Zn = 0:1:5, cooled at 30 K/ps", "note": "Over 28 values, with a standard error of about 0.08. In 10, the form leaves a lasting rearrangement of the film. In 2, the form lies over another that a wider search found at its site.", "r²SCAN": 1.48, "LAK": 1.61, "HSE06": 1.51}], "agreement": {"margin": 0.13, "all methods": {"on_each_member's_sign": {"agree": 6, "disagree": 0}, "on_each_pair's_order": {"agree": 4, "disagree": 0, "too_close_to_tell": 11}}, "LAK against r²SCAN": {"on_each_member's_sign": {"agree": 6, "disagree": 0}, "on_each_pair's_order": {"agree": 4, "disagree": 0, "too_close_to_tell": 11}, "mean_difference": 0.122, "mean_absolute_difference_as_percent_of_the_mean_size": 8.7, "mean_absolute_difference_in_changes_between_members_as_percent_of_their_mean_size": null}, "HSE06 against r²SCAN": {"on_each_member's_sign": {"agree": 6, "disagree": 0}, "on_each_pair's_order": {"agree": 5, "disagree": 0}, "mean_difference": 0.0217, "mean_absolute_difference_as_percent_of_the_mean_size": 1.6, "mean_absolute_difference_in_changes_between_members_as_percent_of_their_mean_size": null}}}, {"quantity": "the mean over a film of the O 1s shift of a hydroxyl's O at charge −1 (with two electrons trapped on metals), with the hole, in eV", "methods_and_checks": ["Plane-wave PAW DFT in VASP 6.6.1, with the potentials In_d, Ga_d_GW, Zn, O and H, at 450 eV, in a periodic amorphous cell of about 72 metal atoms, made self-consistent at the one k-point (¼, ¼, ¼). Each run begins with a rough one in PBEsol, which in a charged cell gives a BRMIX warning, as it starts from neutral atoms. Every run is a single point at a structure that r²SCAN relaxed in our DFT code, in a cell that a learned potential had quenched. A defect's structure is a minimum from a search about one site. It needn't be the lowest there, nor its charge the stable one. The cell has one defect for about 100 O, and a uniform background cancels any charge. Its O are matched to the perfect film's by the least movement, which also names any vacant site, and a distance from the defect is from the nearest of that site and its H. r²SCAN and LAK are meta-GGAs, and HSE06 is a screened hybrid. A shift is a core electron's binding energy, as XPS sees it, less its element's mean in the perfect cell. An initial-state shift has no hole, and is that of the depth of r²SCAN's 1s level, for the metals too. A shift with the hole comes from the cost in total energy of taking an electron from one atom's O 1s, In 3d, Ga 2p or Zn 2p shell and out of the cell, while the valence electrons relax, without spin, and the atoms and the other core electrons are held. That cost less the 1s level's depth is set against its mean over eight O, or two atoms of that metal, drawn at random from the perfect cell, and the difference is added to the initial-state shift. A defect's cell is aligned with the perfect one on the levels of the half of the atoms that lie furthest from the defect. The atoms described are any hydroxyl's O, the nearest metal to any H on metal and, where electrons are trapped, the nearby metal or pair of metals whose spheres gain most s electrons in r²SCAN. Beside an H, those must also match the metals that hold the electrons in our DFT code. If that leaves no O or no metal, the most changed one is added, which is that within 4 Å whose 1s level the defect moves most, up or down. In, Ga and Zn count as bonded to O within 2.65, 2.35 and 2.5 Å, and to H within 2.45, 2.2 and 2.25, and H to O within 1.3. An initial-state shift can have the wrong sign beside a defect: in our first 450 or so defects, r²SCAN's hole added 0.4 to 1.0 eV at a hydroxyl, and took 0.3 to 1.0 eV from a metal with trapped electrons, 0.2 ± 0.1 from a hydride's metal and 0.1 ± 0.2 from an O beside a vacancy. Beside a charged defect that was alone, with no free carriers, the shifts would be roughly 0.2 eV higher for each positive charge and lower for each negative one, which can be 100% of them, and that isn't added. The few drawn atoms leave the zero of the shifts with a hole unsure by about 0.04 eV, or 8% of a shift of 0.5 eV. In five defects' cells, a cutoff of 600 eV or four k-points moved r²SCAN's shifts by at most 0.01 eV, or 2% of their mean size. Between gases, such shifts were within about 5% of those of PySCF with all electrons, though each metal had only two or three gases. No larger cell was tried, and no second code has repeated a film. Against hydroxyls' measured O 1s shifts in eight crystalline hydroxides and oxyhydroxides, r²SCAN's were 14% (0.16 eV) off on average, mostly too small, which passes our bar of 25%. LAK's and HSE06's were 12% off. In amorphous InGaZnO₄, ZnGa₂O₄ and ZnAl₂O₄, seven separations of O 1s from a metal's line, less the same in that metal's own oxide, were 92% (0.23 eV) off in r²SCAN, which misses that bar, though the sources themselves scatter by 0.1 to 0.3 eV. The shifts of metal–metal bonds in GaSe and InSe had the right sign and were 33% too small, but are too few for a test. No shift at a vacancy or a hydride was checked. Sites with no such form, which can be most of them, give no value. Two sites that lead to one form count once, and a quantity is over those that have it in all its methods. The methods share their atoms, so they can agree on a difference that is only the sample's scatter."], "members": [{"member": "In:Ga:Zn = 0:1:0, cooled at 10 K/ps", "note": "Over 34 values, with a standard error of about 0.09. In 34, the form is of a sort that in HSE06 is almost never as stable as charge +1, except in Ga-rich films with no In. In 21, the form leaves a lasting rearrangement of the film. In 8, the form lies over another that a wider search found at its site. In 1, the form is shallow in r²SCAN, and may ionise in a larger cell.", "r²SCAN": 0.72, "LAK": 0.82, "HSE06": 0.71}, {"member": "In:Ga:Zn = 0:5:1, cooled at 10 K/ps", "note": "Over 36 values, with a standard error of about 0.08. In 20, the form leaves a lasting rearrangement of the film. In 36, the form is of a sort that in HSE06 is almost never as stable as charge +1, except in Ga-rich films with no In. In 5, the form lies over another that a wider search found at its site. In 1, the form is shallow in r²SCAN, and may ionise in a larger cell. In 1, the form relaxes to another structure in HSE06.", "r²SCAN": 0.78, "LAK": 0.89, "HSE06": 0.78}, {"member": "In:Ga:Zn = 0:2:1, cooled at 10 K/ps", "note": "Over 34 values, with a standard error of about 0.09. In 21, the form leaves a lasting rearrangement of the film. In 6, the form lies over another that a wider search found at its site. In 34, the form is of a sort that in HSE06 is almost never as stable as charge +1, except in Ga-rich films with no In. In 2, the form is shallow in r²SCAN, and may ionise in a larger cell. In 1, the form relaxes to another structure in HSE06.", "r²SCAN": 0.92, "LAK": 1.03, "HSE06": 0.92}, {"member": "In:Ga:Zn = 0:1:1, cooled at 10 K/ps", "note": "Over 33 values, with a standard error of about 0.08. In 21, the form leaves a lasting rearrangement of the film. In 33, the form is of a sort that in HSE06 is almost never as stable as charge +1, except in Ga-rich films with no In. In 6, the form lies over another that a wider search found at its site. In 2, the form is shallow in r²SCAN, and may ionise in a larger cell.", "r²SCAN": 0.82, "LAK": 0.92, "HSE06": 0.82}, {"member": "In:Ga:Zn = 0:1:2, cooled at 30 K/ps", "note": "Over 32 values, with a standard error of about 0.10. In 32, the form is of a sort that in HSE06 is almost never as stable as charge +1, except in Ga-rich films with no In. In 17, the form leaves a lasting rearrangement of the film. In 10, the form lies over another that a wider search found at its site. In 7, the form is shallow in r²SCAN, and may ionise in a larger cell. In 1, the form relaxes to another structure in HSE06.", "r²SCAN": 1.02, "LAK": 1.13, "HSE06": 1.02}, {"member": "In:Ga:Zn = 0:1:5, cooled at 30 K/ps", "note": "Over 30 values, with a standard error of about 0.08. In 21, the form leaves a lasting rearrangement of the film. In 30, the form is of a sort that in HSE06 is almost never as stable as charge +1, except in Ga-rich films with no In. In 6, the form lies over another that a wider search found at its site. In 14, the form is shallow in r²SCAN, and may ionise in a larger cell.", "r²SCAN": 1.11, "LAK": 1.22, "HSE06": 1.11}], "agreement": {"margin": 0.14, "all methods": {"on_each_member's_sign": {"agree": 6, "disagree": 0}, "on_each_pair's_order": {"agree": 8, "disagree": 0, "too_close_to_tell": 7}}, "LAK against r²SCAN": {"on_each_member's_sign": {"agree": 6, "disagree": 0}, "on_each_pair's_order": {"agree": 8, "disagree": 0, "too_close_to_tell": 7}, "mean_difference": 0.107, "mean_absolute_difference_as_percent_of_the_mean_size": 11.9, "mean_absolute_difference_in_changes_between_members_as_percent_of_their_mean_size": 2.9}, "HSE06 against r²SCAN": {"on_each_member's_sign": {"agree": 6, "disagree": 0}, "on_each_pair's_order": {"agree": 8, "disagree": 0, "too_close_to_tell": 7}, "mean_difference": -0.00167, "mean_absolute_difference_as_percent_of_the_mean_size": 0.2, "mean_absolute_difference_in_changes_between_members_as_percent_of_their_mean_size": 1.8}}}, {"quantity": "the mean over a film of the O 1s shift of the most changed O within 4 Å at charge −1, with the hole, in eV", "methods_and_checks": ["Plane-wave PAW DFT in VASP 6.6.1, with the potentials In_d, Ga_d_GW, Zn, O and H, at 450 eV, in a periodic amorphous cell of about 72 metal atoms, made self-consistent at the one k-point (¼, ¼, ¼). Each run begins with a rough one in PBEsol, which in a charged cell gives a BRMIX warning, as it starts from neutral atoms. Every run is a single point at a structure that r²SCAN relaxed in our DFT code, in a cell that a learned potential had quenched. A defect's structure is a minimum from a search about one site. It needn't be the lowest there, nor its charge the stable one. The cell has one defect for about 100 O, and a uniform background cancels any charge. Its O are matched to the perfect film's by the least movement, which also names any vacant site, and a distance from the defect is from the nearest of that site and its H. r²SCAN and LAK are meta-GGAs, and HSE06 is a screened hybrid. A shift is a core electron's binding energy, as XPS sees it, less its element's mean in the perfect cell. An initial-state shift has no hole, and is that of the depth of r²SCAN's 1s level, for the metals too. A shift with the hole comes from the cost in total energy of taking an electron from one atom's O 1s, In 3d, Ga 2p or Zn 2p shell and out of the cell, while the valence electrons relax, without spin, and the atoms and the other core electrons are held. That cost less the 1s level's depth is set against its mean over eight O, or two atoms of that metal, drawn at random from the perfect cell, and the difference is added to the initial-state shift. A defect's cell is aligned with the perfect one on the levels of the half of the atoms that lie furthest from the defect. The atoms described are any hydroxyl's O, the nearest metal to any H on metal and, where electrons are trapped, the nearby metal or pair of metals whose spheres gain most s electrons in r²SCAN. Beside an H, those must also match the metals that hold the electrons in our DFT code. If that leaves no O or no metal, the most changed one is added, which is that within 4 Å whose 1s level the defect moves most, up or down. In, Ga and Zn count as bonded to O within 2.65, 2.35 and 2.5 Å, and to H within 2.45, 2.2 and 2.25, and H to O within 1.3. An initial-state shift can have the wrong sign beside a defect: in our first 450 or so defects, r²SCAN's hole added 0.4 to 1.0 eV at a hydroxyl, and took 0.3 to 1.0 eV from a metal with trapped electrons, 0.2 ± 0.1 from a hydride's metal and 0.1 ± 0.2 from an O beside a vacancy. Beside a charged defect that was alone, with no free carriers, the shifts would be roughly 0.2 eV higher for each positive charge and lower for each negative one, which can be 100% of them, and that isn't added. The few drawn atoms leave the zero of the shifts with a hole unsure by about 0.04 eV, or 8% of a shift of 0.5 eV. In five defects' cells, a cutoff of 600 eV or four k-points moved r²SCAN's shifts by at most 0.01 eV, or 2% of their mean size. Between gases, such shifts were within about 5% of those of PySCF with all electrons, though each metal had only two or three gases. No larger cell was tried, and no second code has repeated a film. Against hydroxyls' measured O 1s shifts in eight crystalline hydroxides and oxyhydroxides, r²SCAN's were 14% (0.16 eV) off on average, mostly too small, which passes our bar of 25%. LAK's and HSE06's were 12% off. In amorphous InGaZnO₄, ZnGa₂O₄ and ZnAl₂O₄, seven separations of O 1s from a metal's line, less the same in that metal's own oxide, were 92% (0.23 eV) off in r²SCAN, which misses that bar, though the sources themselves scatter by 0.1 to 0.3 eV. The shifts of metal–metal bonds in GaSe and InSe had the right sign and were 33% too small, but are too few for a test. No shift at a vacancy or a hydride was checked. Sites with no such form, which can be most of them, give no value. Two sites that lead to one form count once, and a quantity is over those that have it in all its methods. The methods share their atoms, so they can agree on a difference that is only the sample's scatter."], "members": [{"member": "In:Ga:Zn = 0:1:0, cooled at 10 K/ps", "note": "Over 33 values, with a standard error of about 0.08. In 33, the form is of a sort that usually isn't the lowest at this charge. In 1, the form relaxes to another structure in HSE06. In 9, the form leaves a lasting rearrangement of the film. In 1, the form lies over another that a wider search found at its site.", "r²SCAN": -0.42, "LAK": -0.42, "HSE06": -0.44}, {"member": "In:Ga:Zn = 0:5:1, cooled at 10 K/ps", "note": "Over 32 values, with a standard error of about 0.09. In 32, the form is of a sort that usually isn't the lowest at this charge. In 11, the form leaves a lasting rearrangement of the film.", "r²SCAN": -0.48, "LAK": -0.49, "HSE06": -0.5}, {"member": "In:Ga:Zn = 0:2:1, cooled at 10 K/ps", "note": "Over 32 values, with a standard error of about 0.08. In 14, the form leaves a lasting rearrangement of the film. In 32, the form is of a sort that usually isn't the lowest at this charge.", "r²SCAN": -0.3, "LAK": -0.3, "HSE06": -0.31}, {"member": "In:Ga:Zn = 0:1:1, cooled at 10 K/ps", "note": "Over 34 values, with a standard error of about 0.08. In 9, the form leaves a lasting rearrangement of the film. In 34, the form is of a sort that usually isn't the lowest at this charge. In 1, the form relaxes to another structure in HSE06. In 2, the form lies over another that a wider search found at its site.", "LAK": -0.4, "HSE06": -0.4}, {"member": "In:Ga:Zn = 0:1:2, cooled at 30 K/ps", "note": "Over 29 values, with a standard error of about 0.08. In 29, the form is of a sort that usually isn't the lowest at this charge. In 13, the form leaves a lasting rearrangement of the film. In 1, the form lies over another that a wider search found at its site.", "HSE06": -0.3}, {"member": "In:Ga:Zn = 0:1:5, cooled at 30 K/ps", "note": "Over 27 values, with a standard error of about 0.09. In 10, the form leaves a lasting rearrangement of the film. In 27, the form is of a sort that usually isn't the lowest at this charge.", "r²SCAN": -0.32, "LAK": -0.34, "HSE06": -0.35}]}, {"quantity": "the mean over a film of the change from the perfect film in the mean initial-state shift of the O other than a hydroxyl's within 4 Å of the defect at charge +1, in eV", "methods_and_checks": ["Plane-wave PAW DFT in VASP 6.6.1, with the potentials In_d, Ga_d_GW, Zn, O and H, at 450 eV, in a periodic amorphous cell of about 72 metal atoms, made self-consistent at the one k-point (¼, ¼, ¼). Each run begins with a rough one in PBEsol, which in a charged cell gives a BRMIX warning, as it starts from neutral atoms. Every run is a single point at a structure that r²SCAN relaxed in our DFT code, in a cell that a learned potential had quenched. A defect's structure is a minimum from a search about one site. It needn't be the lowest there, nor its charge the stable one. The cell has one defect for about 100 O, and a uniform background cancels any charge. Its O are matched to the perfect film's by the least movement, which also names any vacant site, and a distance from the defect is from the nearest of that site and its H. r²SCAN and LAK are meta-GGAs, and HSE06 is a screened hybrid. A shift is a core electron's binding energy, as XPS sees it, less its element's mean in the perfect cell. An initial-state shift has no hole, and is that of the depth of r²SCAN's 1s level, for the metals too. A shift with the hole comes from the cost in total energy of taking an electron from one atom's O 1s, In 3d, Ga 2p or Zn 2p shell and out of the cell, while the valence electrons relax, without spin, and the atoms and the other core electrons are held. That cost less the 1s level's depth is set against its mean over eight O, or two atoms of that metal, drawn at random from the perfect cell, and the difference is added to the initial-state shift. A defect's cell is aligned with the perfect one on the levels of the half of the atoms that lie furthest from the defect. The atoms described are any hydroxyl's O, the nearest metal to any H on metal and, where electrons are trapped, the nearby metal or pair of metals whose spheres gain most s electrons in r²SCAN. Beside an H, those must also match the metals that hold the electrons in our DFT code. If that leaves no O or no metal, the most changed one is added, which is that within 4 Å whose 1s level the defect moves most, up or down. In, Ga and Zn count as bonded to O within 2.65, 2.35 and 2.5 Å, and to H within 2.45, 2.2 and 2.25, and H to O within 1.3. An initial-state shift can have the wrong sign beside a defect: in our first 450 or so defects, r²SCAN's hole added 0.4 to 1.0 eV at a hydroxyl, and took 0.3 to 1.0 eV from a metal with trapped electrons, 0.2 ± 0.1 from a hydride's metal and 0.1 ± 0.2 from an O beside a vacancy. Beside a charged defect that was alone, with no free carriers, the shifts would be roughly 0.2 eV higher for each positive charge and lower for each negative one, which can be 100% of them, and that isn't added. The few drawn atoms leave the zero of the shifts with a hole unsure by about 0.04 eV, or 8% of a shift of 0.5 eV. In five defects' cells, a cutoff of 600 eV or four k-points moved r²SCAN's shifts by at most 0.01 eV, or 2% of their mean size. Between gases, such shifts were within about 5% of those of PySCF with all electrons, though each metal had only two or three gases. No larger cell was tried, and no second code has repeated a film. Against hydroxyls' measured O 1s shifts in eight crystalline hydroxides and oxyhydroxides, r²SCAN's were 14% (0.16 eV) off on average, mostly too small, which passes our bar of 25%. LAK's and HSE06's were 12% off. In amorphous InGaZnO₄, ZnGa₂O₄ and ZnAl₂O₄, seven separations of O 1s from a metal's line, less the same in that metal's own oxide, were 92% (0.23 eV) off in r²SCAN, which misses that bar, though the sources themselves scatter by 0.1 to 0.3 eV. The shifts of metal–metal bonds in GaSe and InSe had the right sign and were 33% too small, but are too few for a test. No shift at a vacancy or a hydride was checked. Sites with no such form, which can be most of them, give no value. Two sites that lead to one form count once, and a quantity is over those that have it in all its methods. The methods share their atoms, so they can agree on a difference that is only the sample's scatter."], "members": [{"member": "In:Ga:Zn = 0:1:0, cooled at 10 K/ps", "note": "Over 31 values, with a standard error of about 0.01. In 8, the form leaves a lasting rearrangement of the film. In 2, the form lies over another that a wider search found at its site.", "r²SCAN": 0.13}, {"member": "In:Ga:Zn = 0:5:1, cooled at 10 K/ps", "note": "Over 33 values, with a standard error of about 0.02. In 8, the form leaves a lasting rearrangement of the film. In 4, the form lies over another that a wider search found at its site.", "r²SCAN": 0.12}, {"member": "In:Ga:Zn = 0:2:1, cooled at 10 K/ps", "note": "Over 32 values, with a standard error of about 0.02. In 13, the form leaves a lasting rearrangement of the film. In 1, the form lies over another that a wider search found at its site.", "r²SCAN": 0.1}, {"member": "In:Ga:Zn = 0:1:1, cooled at 10 K/ps", "note": "Over 32 values, with a standard error of about 0.02. In 12, the form leaves a lasting rearrangement of the film. In 2, the form lies over another that a wider search found at its site.", "r²SCAN": 0.1}, {"member": "In:Ga:Zn = 0:1:2, cooled at 30 K/ps", "note": "Over 27 values, with a standard error of about 0.02. In 14, the form leaves a lasting rearrangement of the film. In 1, the form lies over another that a wider search found at its site.", "r²SCAN": 0.09}, {"member": "In:Ga:Zn = 0:1:5, cooled at 30 K/ps", "note": "Over 28 values, with a standard error of about 0.02. In 10, the form leaves a lasting rearrangement of the film. In 2, the form lies over another that a wider search found at its site.", "r²SCAN": 0.08}]}, {"quantity": "the mean over a film of the change from the perfect film in the mean initial-state shift of the O other than a hydroxyl's within 4 Å of the defect at charge −1 (with two electrons trapped on metals), in eV", "methods_and_checks": ["Plane-wave PAW DFT in VASP 6.6.1, with the potentials In_d, Ga_d_GW, Zn, O and H, at 450 eV, in a periodic amorphous cell of about 72 metal atoms, made self-consistent at the one k-point (¼, ¼, ¼). Each run begins with a rough one in PBEsol, which in a charged cell gives a BRMIX warning, as it starts from neutral atoms. Every run is a single point at a structure that r²SCAN relaxed in our DFT code, in a cell that a learned potential had quenched. A defect's structure is a minimum from a search about one site. It needn't be the lowest there, nor its charge the stable one. The cell has one defect for about 100 O, and a uniform background cancels any charge. Its O are matched to the perfect film's by the least movement, which also names any vacant site, and a distance from the defect is from the nearest of that site and its H. r²SCAN and LAK are meta-GGAs, and HSE06 is a screened hybrid. A shift is a core electron's binding energy, as XPS sees it, less its element's mean in the perfect cell. An initial-state shift has no hole, and is that of the depth of r²SCAN's 1s level, for the metals too. A shift with the hole comes from the cost in total energy of taking an electron from one atom's O 1s, In 3d, Ga 2p or Zn 2p shell and out of the cell, while the valence electrons relax, without spin, and the atoms and the other core electrons are held. That cost less the 1s level's depth is set against its mean over eight O, or two atoms of that metal, drawn at random from the perfect cell, and the difference is added to the initial-state shift. A defect's cell is aligned with the perfect one on the levels of the half of the atoms that lie furthest from the defect. The atoms described are any hydroxyl's O, the nearest metal to any H on metal and, where electrons are trapped, the nearby metal or pair of metals whose spheres gain most s electrons in r²SCAN. Beside an H, those must also match the metals that hold the electrons in our DFT code. If that leaves no O or no metal, the most changed one is added, which is that within 4 Å whose 1s level the defect moves most, up or down. In, Ga and Zn count as bonded to O within 2.65, 2.35 and 2.5 Å, and to H within 2.45, 2.2 and 2.25, and H to O within 1.3. An initial-state shift can have the wrong sign beside a defect: in our first 450 or so defects, r²SCAN's hole added 0.4 to 1.0 eV at a hydroxyl, and took 0.3 to 1.0 eV from a metal with trapped electrons, 0.2 ± 0.1 from a hydride's metal and 0.1 ± 0.2 from an O beside a vacancy. Beside a charged defect that was alone, with no free carriers, the shifts would be roughly 0.2 eV higher for each positive charge and lower for each negative one, which can be 100% of them, and that isn't added. The few drawn atoms leave the zero of the shifts with a hole unsure by about 0.04 eV, or 8% of a shift of 0.5 eV. In five defects' cells, a cutoff of 600 eV or four k-points moved r²SCAN's shifts by at most 0.01 eV, or 2% of their mean size. Between gases, such shifts were within about 5% of those of PySCF with all electrons, though each metal had only two or three gases. No larger cell was tried, and no second code has repeated a film. Against hydroxyls' measured O 1s shifts in eight crystalline hydroxides and oxyhydroxides, r²SCAN's were 14% (0.16 eV) off on average, mostly too small, which passes our bar of 25%. LAK's and HSE06's were 12% off. In amorphous InGaZnO₄, ZnGa₂O₄ and ZnAl₂O₄, seven separations of O 1s from a metal's line, less the same in that metal's own oxide, were 92% (0.23 eV) off in r²SCAN, which misses that bar, though the sources themselves scatter by 0.1 to 0.3 eV. The shifts of metal–metal bonds in GaSe and InSe had the right sign and were 33% too small, but are too few for a test. No shift at a vacancy or a hydride was checked. Sites with no such form, which can be most of them, give no value. Two sites that lead to one form count once, and a quantity is over those that have it in all its methods. The methods share their atoms, so they can agree on a difference that is only the sample's scatter."], "members": [{"member": "In:Ga:Zn = 0:1:0, cooled at 10 K/ps", "note": "Over 34 values, with a standard error of about 0.02. In 34, the form is of a sort that in HSE06 is almost never as stable as charge +1, except in Ga-rich films with no In. In 21, the form leaves a lasting rearrangement of the film. In 8, the form lies over another that a wider search found at its site. In 1, the form is shallow in r²SCAN, and may ionise in a larger cell.", "r²SCAN": -0.09}, {"member": "In:Ga:Zn = 0:5:1, cooled at 10 K/ps", "note": "Over 36 values, with a standard error of about 0.02. In 20, the form leaves a lasting rearrangement of the film. In 36, the form is of a sort that in HSE06 is almost never as stable as charge +1, except in Ga-rich films with no In. In 5, the form lies over another that a wider search found at its site. In 1, the form is shallow in r²SCAN, and may ionise in a larger cell. In 1, the form relaxes to another structure in HSE06.", "r²SCAN": -0.07}, {"member": "In:Ga:Zn = 0:2:1, cooled at 10 K/ps", "note": "Over 34 values, with a standard error of about 0.02. In 21, the form leaves a lasting rearrangement of the film. In 6, the form lies over another that a wider search found at its site. In 34, the form is of a sort that in HSE06 is almost never as stable as charge +1, except in Ga-rich films with no In. In 2, the form is shallow in r²SCAN, and may ionise in a larger cell. In 1, the form relaxes to another structure in HSE06.", "r²SCAN": -0.07}, {"member": "In:Ga:Zn = 0:1:1, cooled at 10 K/ps", "note": "Over 33 values, with a standard error of about 0.02. In 21, the form leaves a lasting rearrangement of the film. In 33, the form is of a sort that in HSE06 is almost never as stable as charge +1, except in Ga-rich films with no In. In 6, the form lies over another that a wider search found at its site. In 2, the form is shallow in r²SCAN, and may ionise in a larger cell.", "r²SCAN": -0.05}, {"member": "In:Ga:Zn = 0:1:2, cooled at 30 K/ps", "note": "Over 32 values, with a standard error of about 0.02. In 32, the form is of a sort that in HSE06 is almost never as stable as charge +1, except in Ga-rich films with no In. In 17, the form leaves a lasting rearrangement of the film. In 10, the form lies over another that a wider search found at its site. In 7, the form is shallow in r²SCAN, and may ionise in a larger cell. In 1, the form relaxes to another structure in HSE06.", "r²SCAN": -0.04}, {"member": "In:Ga:Zn = 0:1:5, cooled at 30 K/ps", "note": "Over 30 values, with a standard error of about 0.02. In 21, the form leaves a lasting rearrangement of the film. In 30, the form is of a sort that in HSE06 is almost never as stable as charge +1, except in Ga-rich films with no In. In 6, the form lies over another that a wider search found at its site. In 14, the form is shallow in r²SCAN, and may ionise in a larger cell.", "r²SCAN": -0.04}]}, {"quantity": "the mean over a film of the change from the perfect film in the mean initial-state shift of the O within 4 Å of the defect at charge −1, in eV", "methods_and_checks": ["Plane-wave PAW DFT in VASP 6.6.1, with the potentials In_d, Ga_d_GW, Zn, O and H, at 450 eV, in a periodic amorphous cell of about 72 metal atoms, made self-consistent at the one k-point (¼, ¼, ¼). Each run begins with a rough one in PBEsol, which in a charged cell gives a BRMIX warning, as it starts from neutral atoms. Every run is a single point at a structure that r²SCAN relaxed in our DFT code, in a cell that a learned potential had quenched. A defect's structure is a minimum from a search about one site. It needn't be the lowest there, nor its charge the stable one. The cell has one defect for about 100 O, and a uniform background cancels any charge. Its O are matched to the perfect film's by the least movement, which also names any vacant site, and a distance from the defect is from the nearest of that site and its H. r²SCAN and LAK are meta-GGAs, and HSE06 is a screened hybrid. A shift is a core electron's binding energy, as XPS sees it, less its element's mean in the perfect cell. An initial-state shift has no hole, and is that of the depth of r²SCAN's 1s level, for the metals too. A shift with the hole comes from the cost in total energy of taking an electron from one atom's O 1s, In 3d, Ga 2p or Zn 2p shell and out of the cell, while the valence electrons relax, without spin, and the atoms and the other core electrons are held. That cost less the 1s level's depth is set against its mean over eight O, or two atoms of that metal, drawn at random from the perfect cell, and the difference is added to the initial-state shift. A defect's cell is aligned with the perfect one on the levels of the half of the atoms that lie furthest from the defect. The atoms described are any hydroxyl's O, the nearest metal to any H on metal and, where electrons are trapped, the nearby metal or pair of metals whose spheres gain most s electrons in r²SCAN. Beside an H, those must also match the metals that hold the electrons in our DFT code. If that leaves no O or no metal, the most changed one is added, which is that within 4 Å whose 1s level the defect moves most, up or down. In, Ga and Zn count as bonded to O within 2.65, 2.35 and 2.5 Å, and to H within 2.45, 2.2 and 2.25, and H to O within 1.3. An initial-state shift can have the wrong sign beside a defect: in our first 450 or so defects, r²SCAN's hole added 0.4 to 1.0 eV at a hydroxyl, and took 0.3 to 1.0 eV from a metal with trapped electrons, 0.2 ± 0.1 from a hydride's metal and 0.1 ± 0.2 from an O beside a vacancy. Beside a charged defect that was alone, with no free carriers, the shifts would be roughly 0.2 eV higher for each positive charge and lower for each negative one, which can be 100% of them, and that isn't added. The few drawn atoms leave the zero of the shifts with a hole unsure by about 0.04 eV, or 8% of a shift of 0.5 eV. In five defects' cells, a cutoff of 600 eV or four k-points moved r²SCAN's shifts by at most 0.01 eV, or 2% of their mean size. Between gases, such shifts were within about 5% of those of PySCF with all electrons, though each metal had only two or three gases. No larger cell was tried, and no second code has repeated a film. Against hydroxyls' measured O 1s shifts in eight crystalline hydroxides and oxyhydroxides, r²SCAN's were 14% (0.16 eV) off on average, mostly too small, which passes our bar of 25%. LAK's and HSE06's were 12% off. In amorphous InGaZnO₄, ZnGa₂O₄ and ZnAl₂O₄, seven separations of O 1s from a metal's line, less the same in that metal's own oxide, were 92% (0.23 eV) off in r²SCAN, which misses that bar, though the sources themselves scatter by 0.1 to 0.3 eV. The shifts of metal–metal bonds in GaSe and InSe had the right sign and were 33% too small, but are too few for a test. No shift at a vacancy or a hydride was checked. Sites with no such form, which can be most of them, give no value. Two sites that lead to one form count once, and a quantity is over those that have it in all its methods. The methods share their atoms, so they can agree on a difference that is only the sample's scatter."], "members": [{"member": "In:Ga:Zn = 0:1:0, cooled at 10 K/ps", "note": "Over 33 values, with a standard error of about 0.02. In 33, the form is of a sort that usually isn't the lowest at this charge. In 1, the form relaxes to another structure in HSE06. In 9, the form leaves a lasting rearrangement of the film. In 1, the form lies over another that a wider search found at its site.", "r²SCAN": -0.16}, {"member": "In:Ga:Zn = 0:5:1, cooled at 10 K/ps", "note": "Over 32 values, with a standard error of about 0.02. In 32, the form is of a sort that usually isn't the lowest at this charge. In 11, the form leaves a lasting rearrangement of the film.", "r²SCAN": -0.13}, {"member": "In:Ga:Zn = 0:2:1, cooled at 10 K/ps", "note": "Over 32 values, with a standard error of about 0.02. In 14, the form leaves a lasting rearrangement of the film. In 32, the form is of a sort that usually isn't the lowest at this charge.", "r²SCAN": -0.11}, {"member": "In:Ga:Zn = 0:1:1, cooled at 10 K/ps", "note": "Over 34 values, with a standard error of about 0.02. In 9, the form leaves a lasting rearrangement of the film. In 34, the form is of a sort that usually isn't the lowest at this charge. In 1, the form relaxes to another structure in HSE06. In 2, the form lies over another that a wider search found at its site.", "r²SCAN": -0.14}, {"member": "In:Ga:Zn = 0:1:2, cooled at 30 K/ps", "note": "Over 29 values, with a standard error of about 0.02. In 29, the form is of a sort that usually isn't the lowest at this charge. In 13, the form leaves a lasting rearrangement of the film. In 1, the form lies over another that a wider search found at its site.", "r²SCAN": -0.11}, {"member": "In:Ga:Zn = 0:1:5, cooled at 30 K/ps", "note": "Over 27 values, with a standard error of about 0.02. In 10, the form leaves a lasting rearrangement of the film. In 27, the form is of a sort that usually isn't the lowest at this charge.", "r²SCAN": -0.12}]}, {"quantity": "the mean over a film of the change from the perfect film in the number of the cell's O other than a hydroxyl's with an initial-state shift of over +0.8 eV at charge +1", "methods_and_checks": ["Plane-wave PAW DFT in VASP 6.6.1, with the potentials In_d, Ga_d_GW, Zn, O and H, at 450 eV, in a periodic amorphous cell of about 72 metal atoms, made self-consistent at the one k-point (¼, ¼, ¼). Each run begins with a rough one in PBEsol, which in a charged cell gives a BRMIX warning, as it starts from neutral atoms. Every run is a single point at a structure that r²SCAN relaxed in our DFT code, in a cell that a learned potential had quenched. A defect's structure is a minimum from a search about one site. It needn't be the lowest there, nor its charge the stable one. The cell has one defect for about 100 O, and a uniform background cancels any charge. Its O are matched to the perfect film's by the least movement, which also names any vacant site, and a distance from the defect is from the nearest of that site and its H. r²SCAN and LAK are meta-GGAs, and HSE06 is a screened hybrid. A shift is a core electron's binding energy, as XPS sees it, less its element's mean in the perfect cell. An initial-state shift has no hole, and is that of the depth of r²SCAN's 1s level, for the metals too. A shift with the hole comes from the cost in total energy of taking an electron from one atom's O 1s, In 3d, Ga 2p or Zn 2p shell and out of the cell, while the valence electrons relax, without spin, and the atoms and the other core electrons are held. That cost less the 1s level's depth is set against its mean over eight O, or two atoms of that metal, drawn at random from the perfect cell, and the difference is added to the initial-state shift. A defect's cell is aligned with the perfect one on the levels of the half of the atoms that lie furthest from the defect. The atoms described are any hydroxyl's O, the nearest metal to any H on metal and, where electrons are trapped, the nearby metal or pair of metals whose spheres gain most s electrons in r²SCAN. Beside an H, those must also match the metals that hold the electrons in our DFT code. If that leaves no O or no metal, the most changed one is added, which is that within 4 Å whose 1s level the defect moves most, up or down. In, Ga and Zn count as bonded to O within 2.65, 2.35 and 2.5 Å, and to H within 2.45, 2.2 and 2.25, and H to O within 1.3. An initial-state shift can have the wrong sign beside a defect: in our first 450 or so defects, r²SCAN's hole added 0.4 to 1.0 eV at a hydroxyl, and took 0.3 to 1.0 eV from a metal with trapped electrons, 0.2 ± 0.1 from a hydride's metal and 0.1 ± 0.2 from an O beside a vacancy. Beside a charged defect that was alone, with no free carriers, the shifts would be roughly 0.2 eV higher for each positive charge and lower for each negative one, which can be 100% of them, and that isn't added. The few drawn atoms leave the zero of the shifts with a hole unsure by about 0.04 eV, or 8% of a shift of 0.5 eV. In five defects' cells, a cutoff of 600 eV or four k-points moved r²SCAN's shifts by at most 0.01 eV, or 2% of their mean size. Between gases, such shifts were within about 5% of those of PySCF with all electrons, though each metal had only two or three gases. No larger cell was tried, and no second code has repeated a film. Against hydroxyls' measured O 1s shifts in eight crystalline hydroxides and oxyhydroxides, r²SCAN's were 14% (0.16 eV) off on average, mostly too small, which passes our bar of 25%. LAK's and HSE06's were 12% off. In amorphous InGaZnO₄, ZnGa₂O₄ and ZnAl₂O₄, seven separations of O 1s from a metal's line, less the same in that metal's own oxide, were 92% (0.23 eV) off in r²SCAN, which misses that bar, though the sources themselves scatter by 0.1 to 0.3 eV. The shifts of metal–metal bonds in GaSe and InSe had the right sign and were 33% too small, but are too few for a test. No shift at a vacancy or a hydride was checked. Sites with no such form, which can be most of them, give no value. Two sites that lead to one form count once, and a quantity is over those that have it in all its methods. The methods share their atoms, so they can agree on a difference that is only the sample's scatter."], "members": [{"member": "In:Ga:Zn = 0:1:0, cooled at 10 K/ps", "note": "Over 31 values, with a standard error of about 0.18. In 8, the form leaves a lasting rearrangement of the film. In 2, the form lies over another that a wider search found at its site.", "r²SCAN": 0.77}, {"member": "In:Ga:Zn = 0:5:1, cooled at 10 K/ps", "note": "Over 33 values, with a standard error of about 0.20. In 8, the form leaves a lasting rearrangement of the film. In 4, the form lies over another that a wider search found at its site.", "r²SCAN": 0.55}, {"member": "In:Ga:Zn = 0:2:1, cooled at 10 K/ps", "note": "Over 32 values, with a standard error of about 0.22. In 13, the form leaves a lasting rearrangement of the film. In 1, the form lies over another that a wider search found at its site.", "r²SCAN": 0.44}, {"member": "In:Ga:Zn = 0:1:1, cooled at 10 K/ps", "note": "Over 32 values, with a standard error of about 0.16. In 12, the form leaves a lasting rearrangement of the film. In 2, the form lies over another that a wider search found at its site.", "r²SCAN": 0.69}, {"member": "In:Ga:Zn = 0:1:2, cooled at 30 K/ps", "note": "Over 27 values, with a standard error of about 0.25. In 14, the form leaves a lasting rearrangement of the film. In 1, the form lies over another that a wider search found at its site.", "r²SCAN": 0.41}, {"member": "In:Ga:Zn = 0:1:5, cooled at 30 K/ps", "note": "Over 28 values, with a standard error of about 0.08. In 10, the form leaves a lasting rearrangement of the film. In 2, the form lies over another that a wider search found at its site.", "r²SCAN": 0.21}]}, {"quantity": "the mean over a film of the change from the perfect film in the number of the cell's O other than a hydroxyl's with an initial-state shift of over +0.8 eV at charge −1 (with two electrons trapped on metals)", "methods_and_checks": ["Plane-wave PAW DFT in VASP 6.6.1, with the potentials In_d, Ga_d_GW, Zn, O and H, at 450 eV, in a periodic amorphous cell of about 72 metal atoms, made self-consistent at the one k-point (¼, ¼, ¼). Each run begins with a rough one in PBEsol, which in a charged cell gives a BRMIX warning, as it starts from neutral atoms. Every run is a single point at a structure that r²SCAN relaxed in our DFT code, in a cell that a learned potential had quenched. A defect's structure is a minimum from a search about one site. It needn't be the lowest there, nor its charge the stable one. The cell has one defect for about 100 O, and a uniform background cancels any charge. Its O are matched to the perfect film's by the least movement, which also names any vacant site, and a distance from the defect is from the nearest of that site and its H. r²SCAN and LAK are meta-GGAs, and HSE06 is a screened hybrid. A shift is a core electron's binding energy, as XPS sees it, less its element's mean in the perfect cell. An initial-state shift has no hole, and is that of the depth of r²SCAN's 1s level, for the metals too. A shift with the hole comes from the cost in total energy of taking an electron from one atom's O 1s, In 3d, Ga 2p or Zn 2p shell and out of the cell, while the valence electrons relax, without spin, and the atoms and the other core electrons are held. That cost less the 1s level's depth is set against its mean over eight O, or two atoms of that metal, drawn at random from the perfect cell, and the difference is added to the initial-state shift. A defect's cell is aligned with the perfect one on the levels of the half of the atoms that lie furthest from the defect. The atoms described are any hydroxyl's O, the nearest metal to any H on metal and, where electrons are trapped, the nearby metal or pair of metals whose spheres gain most s electrons in r²SCAN. Beside an H, those must also match the metals that hold the electrons in our DFT code. If that leaves no O or no metal, the most changed one is added, which is that within 4 Å whose 1s level the defect moves most, up or down. In, Ga and Zn count as bonded to O within 2.65, 2.35 and 2.5 Å, and to H within 2.45, 2.2 and 2.25, and H to O within 1.3. An initial-state shift can have the wrong sign beside a defect: in our first 450 or so defects, r²SCAN's hole added 0.4 to 1.0 eV at a hydroxyl, and took 0.3 to 1.0 eV from a metal with trapped electrons, 0.2 ± 0.1 from a hydride's metal and 0.1 ± 0.2 from an O beside a vacancy. Beside a charged defect that was alone, with no free carriers, the shifts would be roughly 0.2 eV higher for each positive charge and lower for each negative one, which can be 100% of them, and that isn't added. The few drawn atoms leave the zero of the shifts with a hole unsure by about 0.04 eV, or 8% of a shift of 0.5 eV. In five defects' cells, a cutoff of 600 eV or four k-points moved r²SCAN's shifts by at most 0.01 eV, or 2% of their mean size. Between gases, such shifts were within about 5% of those of PySCF with all electrons, though each metal had only two or three gases. No larger cell was tried, and no second code has repeated a film. Against hydroxyls' measured O 1s shifts in eight crystalline hydroxides and oxyhydroxides, r²SCAN's were 14% (0.16 eV) off on average, mostly too small, which passes our bar of 25%. LAK's and HSE06's were 12% off. In amorphous InGaZnO₄, ZnGa₂O₄ and ZnAl₂O₄, seven separations of O 1s from a metal's line, less the same in that metal's own oxide, were 92% (0.23 eV) off in r²SCAN, which misses that bar, though the sources themselves scatter by 0.1 to 0.3 eV. The shifts of metal–metal bonds in GaSe and InSe had the right sign and were 33% too small, but are too few for a test. No shift at a vacancy or a hydride was checked. Sites with no such form, which can be most of them, give no value. Two sites that lead to one form count once, and a quantity is over those that have it in all its methods. The methods share their atoms, so they can agree on a difference that is only the sample's scatter."], "members": [{"member": "In:Ga:Zn = 0:1:0, cooled at 10 K/ps", "note": "Over 34 values, with a standard error of about 0.26. In 34, the form is of a sort that in HSE06 is almost never as stable as charge +1, except in Ga-rich films with no In. In 21, the form leaves a lasting rearrangement of the film. In 8, the form lies over another that a wider search found at its site. In 1, the form is shallow in r²SCAN, and may ionise in a larger cell.", "r²SCAN": -0.09}, {"member": "In:Ga:Zn = 0:5:1, cooled at 10 K/ps", "note": "Over 36 values, with a standard error of about 0.23. In 20, the form leaves a lasting rearrangement of the film. In 36, the form is of a sort that in HSE06 is almost never as stable as charge +1, except in Ga-rich films with no In. In 5, the form lies over another that a wider search found at its site. In 1, the form is shallow in r²SCAN, and may ionise in a larger cell. In 1, the form relaxes to another structure in HSE06.", "r²SCAN": -0.58}, {"member": "In:Ga:Zn = 0:2:1, cooled at 10 K/ps", "note": "Over 34 values, with a standard error of about 0.19. In 21, the form leaves a lasting rearrangement of the film. In 6, the form lies over another that a wider search found at its site. In 34, the form is of a sort that in HSE06 is almost never as stable as charge +1, except in Ga-rich films with no In. In 2, the form is shallow in r²SCAN, and may ionise in a larger cell. In 1, the form relaxes to another structure in HSE06.", "r²SCAN": -0.85}, {"member": "In:Ga:Zn = 0:1:1, cooled at 10 K/ps", "note": "Over 33 values, with a standard error of about 0.16. In 21, the form leaves a lasting rearrangement of the film. In 33, the form is of a sort that in HSE06 is almost never as stable as charge +1, except in Ga-rich films with no In. In 6, the form lies over another that a wider search found at its site. In 2, the form is shallow in r²SCAN, and may ionise in a larger cell.", "r²SCAN": -0.33}, {"member": "In:Ga:Zn = 0:1:2, cooled at 30 K/ps", "note": "Over 32 values, with a standard error of about 0.18. In 32, the form is of a sort that in HSE06 is almost never as stable as charge +1, except in Ga-rich films with no In. In 17, the form leaves a lasting rearrangement of the film. In 10, the form lies over another that a wider search found at its site. In 7, the form is shallow in r²SCAN, and may ionise in a larger cell. In 1, the form relaxes to another structure in HSE06.", "r²SCAN": -0.78}, {"member": "In:Ga:Zn = 0:1:5, cooled at 30 K/ps", "note": "Over 30 values, with a standard error of about 0.16. In 21, the form leaves a lasting rearrangement of the film. In 30, the form is of a sort that in HSE06 is almost never as stable as charge +1, except in Ga-rich films with no In. In 6, the form lies over another that a wider search found at its site. In 14, the form is shallow in r²SCAN, and may ionise in a larger cell.", "r²SCAN": -0.2}]}, {"quantity": "the mean over a film of the change from the perfect film in the number of the cell's O with an initial-state shift of over +0.8 eV at charge −1", "methods_and_checks": ["Plane-wave PAW DFT in VASP 6.6.1, with the potentials In_d, Ga_d_GW, Zn, O and H, at 450 eV, in a periodic amorphous cell of about 72 metal atoms, made self-consistent at the one k-point (¼, ¼, ¼). Each run begins with a rough one in PBEsol, which in a charged cell gives a BRMIX warning, as it starts from neutral atoms. Every run is a single point at a structure that r²SCAN relaxed in our DFT code, in a cell that a learned potential had quenched. A defect's structure is a minimum from a search about one site. It needn't be the lowest there, nor its charge the stable one. The cell has one defect for about 100 O, and a uniform background cancels any charge. Its O are matched to the perfect film's by the least movement, which also names any vacant site, and a distance from the defect is from the nearest of that site and its H. r²SCAN and LAK are meta-GGAs, and HSE06 is a screened hybrid. A shift is a core electron's binding energy, as XPS sees it, less its element's mean in the perfect cell. An initial-state shift has no hole, and is that of the depth of r²SCAN's 1s level, for the metals too. A shift with the hole comes from the cost in total energy of taking an electron from one atom's O 1s, In 3d, Ga 2p or Zn 2p shell and out of the cell, while the valence electrons relax, without spin, and the atoms and the other core electrons are held. That cost less the 1s level's depth is set against its mean over eight O, or two atoms of that metal, drawn at random from the perfect cell, and the difference is added to the initial-state shift. A defect's cell is aligned with the perfect one on the levels of the half of the atoms that lie furthest from the defect. The atoms described are any hydroxyl's O, the nearest metal to any H on metal and, where electrons are trapped, the nearby metal or pair of metals whose spheres gain most s electrons in r²SCAN. Beside an H, those must also match the metals that hold the electrons in our DFT code. If that leaves no O or no metal, the most changed one is added, which is that within 4 Å whose 1s level the defect moves most, up or down. In, Ga and Zn count as bonded to O within 2.65, 2.35 and 2.5 Å, and to H within 2.45, 2.2 and 2.25, and H to O within 1.3. An initial-state shift can have the wrong sign beside a defect: in our first 450 or so defects, r²SCAN's hole added 0.4 to 1.0 eV at a hydroxyl, and took 0.3 to 1.0 eV from a metal with trapped electrons, 0.2 ± 0.1 from a hydride's metal and 0.1 ± 0.2 from an O beside a vacancy. Beside a charged defect that was alone, with no free carriers, the shifts would be roughly 0.2 eV higher for each positive charge and lower for each negative one, which can be 100% of them, and that isn't added. The few drawn atoms leave the zero of the shifts with a hole unsure by about 0.04 eV, or 8% of a shift of 0.5 eV. In five defects' cells, a cutoff of 600 eV or four k-points moved r²SCAN's shifts by at most 0.01 eV, or 2% of their mean size. Between gases, such shifts were within about 5% of those of PySCF with all electrons, though each metal had only two or three gases. No larger cell was tried, and no second code has repeated a film. Against hydroxyls' measured O 1s shifts in eight crystalline hydroxides and oxyhydroxides, r²SCAN's were 14% (0.16 eV) off on average, mostly too small, which passes our bar of 25%. LAK's and HSE06's were 12% off. In amorphous InGaZnO₄, ZnGa₂O₄ and ZnAl₂O₄, seven separations of O 1s from a metal's line, less the same in that metal's own oxide, were 92% (0.23 eV) off in r²SCAN, which misses that bar, though the sources themselves scatter by 0.1 to 0.3 eV. The shifts of metal–metal bonds in GaSe and InSe had the right sign and were 33% too small, but are too few for a test. No shift at a vacancy or a hydride was checked. Sites with no such form, which can be most of them, give no value. Two sites that lead to one form count once, and a quantity is over those that have it in all its methods. The methods share their atoms, so they can agree on a difference that is only the sample's scatter."], "members": [{"member": "In:Ga:Zn = 0:1:0, cooled at 10 K/ps", "note": "Over 33 values, with a standard error of about 0.18. In 33, the form is of a sort that usually isn't the lowest at this charge. In 1, the form relaxes to another structure in HSE06. In 9, the form leaves a lasting rearrangement of the film. In 1, the form lies over another that a wider search found at its site.", "r²SCAN": -0.15}, {"member": "In:Ga:Zn = 0:5:1, cooled at 10 K/ps", "note": "Over 32 values, with a standard error of about 0.16. In 32, the form is of a sort that usually isn't the lowest at this charge. In 11, the form leaves a lasting rearrangement of the film.", "r²SCAN": -0.28}, {"member": "In:Ga:Zn = 0:2:1, cooled at 10 K/ps", "note": "Over 32 values, with a standard error of about 0.19. In 14, the form leaves a lasting rearrangement of the film. In 32, the form is of a sort that usually isn't the lowest at this charge.", "r²SCAN": -0.78}, {"member": "In:Ga:Zn = 0:1:1, cooled at 10 K/ps", "note": "Over 34 values, with a standard error of about 0.18. In 9, the form leaves a lasting rearrangement of the film. In 34, the form is of a sort that usually isn't the lowest at this charge. In 1, the form relaxes to another structure in HSE06. In 2, the form lies over another that a wider search found at its site.", "r²SCAN": -0.76}, {"member": "In:Ga:Zn = 0:1:2, cooled at 30 K/ps", "note": "Over 29 values, with a standard error of about 0.23. In 29, the form is of a sort that usually isn't the lowest at this charge. In 13, the form leaves a lasting rearrangement of the film. In 1, the form lies over another that a wider search found at its site.", "r²SCAN": -0.41}, {"member": "In:Ga:Zn = 0:1:5, cooled at 30 K/ps", "note": "Over 27 values, with a standard error of about 0.10. In 10, the form leaves a lasting rearrangement of the film. In 27, the form is of a sort that usually isn't the lowest at this charge.", "r²SCAN": -0.15}]}, {"quantity": "the mean over a film of the Zn 2p shift of a metal with a share of the trapped electrons at charge −1 (with two electrons trapped on metals), with the hole, in eV", "methods_and_checks": ["Plane-wave PAW DFT in VASP 6.6.1, with the potentials In_d, Ga_d_GW, Zn, O and H, at 450 eV, in a periodic amorphous cell of about 72 metal atoms, made self-consistent at the one k-point (¼, ¼, ¼). Each run begins with a rough one in PBEsol, which in a charged cell gives a BRMIX warning, as it starts from neutral atoms. Every run is a single point at a structure that r²SCAN relaxed in our DFT code, in a cell that a learned potential had quenched. A defect's structure is a minimum from a search about one site. It needn't be the lowest there, nor its charge the stable one. The cell has one defect for about 100 O, and a uniform background cancels any charge. Its O are matched to the perfect film's by the least movement, which also names any vacant site, and a distance from the defect is from the nearest of that site and its H. r²SCAN and LAK are meta-GGAs, and HSE06 is a screened hybrid. A shift is a core electron's binding energy, as XPS sees it, less its element's mean in the perfect cell. An initial-state shift has no hole, and is that of the depth of r²SCAN's 1s level, for the metals too. A shift with the hole comes from the cost in total energy of taking an electron from one atom's O 1s, In 3d, Ga 2p or Zn 2p shell and out of the cell, while the valence electrons relax, without spin, and the atoms and the other core electrons are held. That cost less the 1s level's depth is set against its mean over eight O, or two atoms of that metal, drawn at random from the perfect cell, and the difference is added to the initial-state shift. A defect's cell is aligned with the perfect one on the levels of the half of the atoms that lie furthest from the defect. The atoms described are any hydroxyl's O, the nearest metal to any H on metal and, where electrons are trapped, the nearby metal or pair of metals whose spheres gain most s electrons in r²SCAN. Beside an H, those must also match the metals that hold the electrons in our DFT code. If that leaves no O or no metal, the most changed one is added, which is that within 4 Å whose 1s level the defect moves most, up or down. In, Ga and Zn count as bonded to O within 2.65, 2.35 and 2.5 Å, and to H within 2.45, 2.2 and 2.25, and H to O within 1.3. An initial-state shift can have the wrong sign beside a defect: in our first 450 or so defects, r²SCAN's hole added 0.4 to 1.0 eV at a hydroxyl, and took 0.3 to 1.0 eV from a metal with trapped electrons, 0.2 ± 0.1 from a hydride's metal and 0.1 ± 0.2 from an O beside a vacancy. Beside a charged defect that was alone, with no free carriers, the shifts would be roughly 0.2 eV higher for each positive charge and lower for each negative one, which can be 100% of them, and that isn't added. The few drawn atoms leave the zero of the shifts with a hole unsure by about 0.04 eV, or 8% of a shift of 0.5 eV. In five defects' cells, a cutoff of 600 eV or four k-points moved r²SCAN's shifts by at most 0.01 eV, or 2% of their mean size. Between gases, such shifts were within about 5% of those of PySCF with all electrons, though each metal had only two or three gases. No larger cell was tried, and no second code has repeated a film. Against hydroxyls' measured O 1s shifts in eight crystalline hydroxides and oxyhydroxides, r²SCAN's were 14% (0.16 eV) off on average, mostly too small, which passes our bar of 25%. LAK's and HSE06's were 12% off. In amorphous InGaZnO₄, ZnGa₂O₄ and ZnAl₂O₄, seven separations of O 1s from a metal's line, less the same in that metal's own oxide, were 92% (0.23 eV) off in r²SCAN, which misses that bar, though the sources themselves scatter by 0.1 to 0.3 eV. The shifts of metal–metal bonds in GaSe and InSe had the right sign and were 33% too small, but are too few for a test. No shift at a vacancy or a hydride was checked. Sites with no such form, which can be most of them, give no value. Two sites that lead to one form count once, and a quantity is over those that have it in all its methods. The methods share their atoms, so they can agree on a difference that is only the sample's scatter."], "members": [{"member": "In:Ga:Zn = 0:5:1, cooled at 10 K/ps", "note": "Over 9 values, with a standard error of about 0.14. In 9, the form is of a sort that in HSE06 is almost never as stable as charge +1, except in Ga-rich films with no In. In 1, the form is shallow in r²SCAN, and may ionise in a larger cell. In 7, the form leaves a lasting rearrangement of the film. In 1, the form lies over another that a wider search found at its site.", "r²SCAN": -0.09, "LAK": -0.13, "HSE06": -0.15}, {"member": "In:Ga:Zn = 0:2:1, cooled at 10 K/ps", "note": "Over 21 values, with a standard error of about 0.07. In 11, the form leaves a lasting rearrangement of the film. In 2, the form lies over another that a wider search found at its site. In 21, the form is of a sort that in HSE06 is almost never as stable as charge +1, except in Ga-rich films with no In. In 4, the form is shallow in r²SCAN, and may ionise in a larger cell. In 1, the form relaxes to another structure in HSE06.", "r²SCAN": -0.27, "LAK": -0.3, "HSE06": -0.35}, {"member": "In:Ga:Zn = 0:1:1, cooled at 10 K/ps", "note": "Over 27 values, with a standard error of about 0.07. In 7, the form lies over another that a wider search found at its site. In 27, the form is of a sort that in HSE06 is almost never as stable as charge +1, except in Ga-rich films with no In. In 3, the form is shallow in r²SCAN, and may ionise in a larger cell. In 19, the form leaves a lasting rearrangement of the film.", "r²SCAN": -0.09, "LAK": -0.14, "HSE06": -0.16}, {"member": "In:Ga:Zn = 0:1:2, cooled at 30 K/ps", "note": "Over 38 values, with a standard error of about 0.05. In 38, the form is of a sort that in HSE06 is almost never as stable as charge +1, except in Ga-rich films with no In. In 22, the form leaves a lasting rearrangement of the film. In 12, the form lies over another that a wider search found at its site. In 8, the form is shallow in r²SCAN, and may ionise in a larger cell.", "r²SCAN": -0.17, "LAK": -0.2}, {"member": "In:Ga:Zn = 0:1:5, cooled at 30 K/ps", "note": "Over 42 values, with a standard error of about 0.05. In 29, the form leaves a lasting rearrangement of the film. In 42, the form is of a sort that in HSE06 is almost never as stable as charge +1, except in Ga-rich films with no In. In 9, the form lies over another that a wider search found at its site. In 23, the form is shallow in r²SCAN, and may ionise in a larger cell.", "r²SCAN": -0.13, "LAK": -0.16, "HSE06": -0.23}]}, {"quantity": "the mean over a film of the Zn 2p shift of the most changed metal within 4 Å at charge +1, with the hole, in eV", "methods_and_checks": ["Plane-wave PAW DFT in VASP 6.6.1, with the potentials In_d, Ga_d_GW, Zn, O and H, at 450 eV, in a periodic amorphous cell of about 72 metal atoms, made self-consistent at the one k-point (¼, ¼, ¼). Each run begins with a rough one in PBEsol, which in a charged cell gives a BRMIX warning, as it starts from neutral atoms. Every run is a single point at a structure that r²SCAN relaxed in our DFT code, in a cell that a learned potential had quenched. A defect's structure is a minimum from a search about one site. It needn't be the lowest there, nor its charge the stable one. The cell has one defect for about 100 O, and a uniform background cancels any charge. Its O are matched to the perfect film's by the least movement, which also names any vacant site, and a distance from the defect is from the nearest of that site and its H. r²SCAN and LAK are meta-GGAs, and HSE06 is a screened hybrid. A shift is a core electron's binding energy, as XPS sees it, less its element's mean in the perfect cell. An initial-state shift has no hole, and is that of the depth of r²SCAN's 1s level, for the metals too. A shift with the hole comes from the cost in total energy of taking an electron from one atom's O 1s, In 3d, Ga 2p or Zn 2p shell and out of the cell, while the valence electrons relax, without spin, and the atoms and the other core electrons are held. That cost less the 1s level's depth is set against its mean over eight O, or two atoms of that metal, drawn at random from the perfect cell, and the difference is added to the initial-state shift. A defect's cell is aligned with the perfect one on the levels of the half of the atoms that lie furthest from the defect. The atoms described are any hydroxyl's O, the nearest metal to any H on metal and, where electrons are trapped, the nearby metal or pair of metals whose spheres gain most s electrons in r²SCAN. Beside an H, those must also match the metals that hold the electrons in our DFT code. If that leaves no O or no metal, the most changed one is added, which is that within 4 Å whose 1s level the defect moves most, up or down. In, Ga and Zn count as bonded to O within 2.65, 2.35 and 2.5 Å, and to H within 2.45, 2.2 and 2.25, and H to O within 1.3. An initial-state shift can have the wrong sign beside a defect: in our first 450 or so defects, r²SCAN's hole added 0.4 to 1.0 eV at a hydroxyl, and took 0.3 to 1.0 eV from a metal with trapped electrons, 0.2 ± 0.1 from a hydride's metal and 0.1 ± 0.2 from an O beside a vacancy. Beside a charged defect that was alone, with no free carriers, the shifts would be roughly 0.2 eV higher for each positive charge and lower for each negative one, which can be 100% of them, and that isn't added. The few drawn atoms leave the zero of the shifts with a hole unsure by about 0.04 eV, or 8% of a shift of 0.5 eV. In five defects' cells, a cutoff of 600 eV or four k-points moved r²SCAN's shifts by at most 0.01 eV, or 2% of their mean size. Between gases, such shifts were within about 5% of those of PySCF with all electrons, though each metal had only two or three gases. No larger cell was tried, and no second code has repeated a film. Against hydroxyls' measured O 1s shifts in eight crystalline hydroxides and oxyhydroxides, r²SCAN's were 14% (0.16 eV) off on average, mostly too small, which passes our bar of 25%. LAK's and HSE06's were 12% off. In amorphous InGaZnO₄, ZnGa₂O₄ and ZnAl₂O₄, seven separations of O 1s from a metal's line, less the same in that metal's own oxide, were 92% (0.23 eV) off in r²SCAN, which misses that bar, though the sources themselves scatter by 0.1 to 0.3 eV. The shifts of metal–metal bonds in GaSe and InSe had the right sign and were 33% too small, but are too few for a test. No shift at a vacancy or a hydride was checked. Sites with no such form, which can be most of them, give no value. Two sites that lead to one form count once, and a quantity is over those that have it in all its methods. The methods share their atoms, so they can agree on a difference that is only the sample's scatter."], "members": [{"member": "In:Ga:Zn = 0:5:1, cooled at 10 K/ps", "note": "Over 11 values, with a standard error of about 0.16. In 4, the form leaves a lasting rearrangement of the film.", "r²SCAN": 0.23, "LAK": 0.23, "HSE06": 0.24}, {"member": "In:Ga:Zn = 0:2:1, cooled at 10 K/ps", "note": "Over 13 values, with a standard error of about 0.09. In 6, the form leaves a lasting rearrangement of the film."}, {"member": "In:Ga:Zn = 0:1:1, cooled at 10 K/ps", "note": "Over 14 values, with a standard error of about 0.10. In 5, the form leaves a lasting rearrangement of the film. In 2, the form lies over another that a wider search found at its site.", "r²SCAN": 0.37, "LAK": 0.37, "HSE06": 0.38}, {"member": "In:Ga:Zn = 0:1:2, cooled at 30 K/ps", "note": "Over 17 values, with a standard error of about 0.10. In 8, the form leaves a lasting rearrangement of the film.", "LAK": 0.27}, {"member": "In:Ga:Zn = 0:1:5, cooled at 30 K/ps", "note": "Over 22 values, with a standard error of about 0.08. In 8, the form leaves a lasting rearrangement of the film. In 1, the form lies over another that a wider search found at its site.", "r²SCAN": 0.19, "LAK": 0.2, "HSE06": 0.19}]}, {"quantity": "the mean over a film of the Zn 2p shift of the nearest metal to an H on metal at charge −1, with the hole, in eV", "methods_and_checks": ["Plane-wave PAW DFT in VASP 6.6.1, with the potentials In_d, Ga_d_GW, Zn, O and H, at 450 eV, in a periodic amorphous cell of about 72 metal atoms, made self-consistent at the one k-point (¼, ¼, ¼). Each run begins with a rough one in PBEsol, which in a charged cell gives a BRMIX warning, as it starts from neutral atoms. Every run is a single point at a structure that r²SCAN relaxed in our DFT code, in a cell that a learned potential had quenched. A defect's structure is a minimum from a search about one site. It needn't be the lowest there, nor its charge the stable one. The cell has one defect for about 100 O, and a uniform background cancels any charge. Its O are matched to the perfect film's by the least movement, which also names any vacant site, and a distance from the defect is from the nearest of that site and its H. r²SCAN and LAK are meta-GGAs, and HSE06 is a screened hybrid. A shift is a core electron's binding energy, as XPS sees it, less its element's mean in the perfect cell. An initial-state shift has no hole, and is that of the depth of r²SCAN's 1s level, for the metals too. A shift with the hole comes from the cost in total energy of taking an electron from one atom's O 1s, In 3d, Ga 2p or Zn 2p shell and out of the cell, while the valence electrons relax, without spin, and the atoms and the other core electrons are held. That cost less the 1s level's depth is set against its mean over eight O, or two atoms of that metal, drawn at random from the perfect cell, and the difference is added to the initial-state shift. A defect's cell is aligned with the perfect one on the levels of the half of the atoms that lie furthest from the defect. The atoms described are any hydroxyl's O, the nearest metal to any H on metal and, where electrons are trapped, the nearby metal or pair of metals whose spheres gain most s electrons in r²SCAN. Beside an H, those must also match the metals that hold the electrons in our DFT code. If that leaves no O or no metal, the most changed one is added, which is that within 4 Å whose 1s level the defect moves most, up or down. In, Ga and Zn count as bonded to O within 2.65, 2.35 and 2.5 Å, and to H within 2.45, 2.2 and 2.25, and H to O within 1.3. An initial-state shift can have the wrong sign beside a defect: in our first 450 or so defects, r²SCAN's hole added 0.4 to 1.0 eV at a hydroxyl, and took 0.3 to 1.0 eV from a metal with trapped electrons, 0.2 ± 0.1 from a hydride's metal and 0.1 ± 0.2 from an O beside a vacancy. Beside a charged defect that was alone, with no free carriers, the shifts would be roughly 0.2 eV higher for each positive charge and lower for each negative one, which can be 100% of them, and that isn't added. The few drawn atoms leave the zero of the shifts with a hole unsure by about 0.04 eV, or 8% of a shift of 0.5 eV. In five defects' cells, a cutoff of 600 eV or four k-points moved r²SCAN's shifts by at most 0.01 eV, or 2% of their mean size. Between gases, such shifts were within about 5% of those of PySCF with all electrons, though each metal had only two or three gases. No larger cell was tried, and no second code has repeated a film. Against hydroxyls' measured O 1s shifts in eight crystalline hydroxides and oxyhydroxides, r²SCAN's were 14% (0.16 eV) off on average, mostly too small, which passes our bar of 25%. LAK's and HSE06's were 12% off. In amorphous InGaZnO₄, ZnGa₂O₄ and ZnAl₂O₄, seven separations of O 1s from a metal's line, less the same in that metal's own oxide, were 92% (0.23 eV) off in r²SCAN, which misses that bar, though the sources themselves scatter by 0.1 to 0.3 eV. The shifts of metal–metal bonds in GaSe and InSe had the right sign and were 33% too small, but are too few for a test. No shift at a vacancy or a hydride was checked. Sites with no such form, which can be most of them, give no value. Two sites that lead to one form count once, and a quantity is over those that have it in all its methods. The methods share their atoms, so they can agree on a difference that is only the sample's scatter."], "members": [{"member": "In:Ga:Zn = 0:5:1, cooled at 10 K/ps", "note": "Over 6 values, with a standard error of about 0.13. In 1, the form leaves a lasting rearrangement of the film. In 6, the form is of a sort that usually isn't the lowest at this charge.", "r²SCAN": 0.03, "LAK": 0.01, "HSE06": 0.03}, {"member": "In:Ga:Zn = 0:2:1, cooled at 10 K/ps", "note": "Over 8 values, with a standard error of about 0.13. In 4, the form leaves a lasting rearrangement of the film. In 8, the form is of a sort that usually isn't the lowest at this charge.", "r²SCAN": 0.11, "LAK": 0.09, "HSE06": 0.11}, {"member": "In:Ga:Zn = 0:1:1, cooled at 10 K/ps", "note": "Over 25 values, with a standard error of about 0.06. In 6, the form leaves a lasting rearrangement of the film. In 25, the form is of a sort that usually isn't the lowest at this charge. In 1, the form relaxes to another structure in HSE06.", "r²SCAN": -0.05, "LAK": -0.07, "HSE06": -0.1}, {"member": "In:Ga:Zn = 0:1:2, cooled at 30 K/ps", "note": "Over 22 values, with a standard error of about 0.06. In 22, the form is of a sort that usually isn't the lowest at this charge. In 10, the form leaves a lasting rearrangement of the film. In 1, the form lies over another that a wider search found at its site.", "r²SCAN": 0.0, "LAK": -0.03, "HSE06": -0.04}, {"member": "In:Ga:Zn = 0:1:5, cooled at 30 K/ps", "note": "Over 26 values, with a standard error of about 0.05. In 9, the form leaves a lasting rearrangement of the film. In 26, the form is of a sort that usually isn't the lowest at this charge.", "r²SCAN": 0.03, "LAK": 0.01, "HSE06": -0.01}], "agreement": {"margin": 0.19, "all methods": {"on_each_member's_sign": {"agree": 0, "disagree": 0, "too_close_to_tell": 5}, "on_each_pair's_order": {"agree": 0, "disagree": 0}}, "LAK against r²SCAN": {"on_each_member's_sign": {"agree": 0, "disagree": 0, "too_close_to_tell": 5}, "on_each_pair's_order": {"agree": 0, "disagree": 0}, "mean_difference": -0.022, "mean_absolute_difference_as_percent_of_the_mean_size": null, "mean_absolute_difference_in_changes_between_members_as_percent_of_their_mean_size": null}, "HSE06 against r²SCAN": {"on_each_member's_sign": {"agree": 0, "disagree": 0, "too_close_to_tell": 5}, "on_each_pair's_order": {"agree": 0, "disagree": 0}, "mean_difference": -0.026, "mean_absolute_difference_as_percent_of_the_mean_size": null, "mean_absolute_difference_in_changes_between_members_as_percent_of_their_mean_size": null}}}]}